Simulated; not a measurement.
{"formula": "CaPd2Zn3", "space_group": "P6/mmm", "property": "electric field gradients and quadrupole couplings", "method": {"name": "r²SCAN", "program": "our DFT code", "known_error": "In our tests on 74 crystals, 83 quadrupole couplings of various elements lay typically 10% from the measured ones, and within 25% four times in five, though small ones can be far off."}, "notes": ["The gradients are for atoms at rest. Vzz is the tensor's principal value of largest size. A coupling is the size of eQVzz/h, for the isotope's tabulated quadrupole moment Q (Stone, IAEA, INDC(NDS)-0833, 2021).", "The gradient at Pd is what is left of large parts that cancel. In our repeats of gradients over 0.3 × 10²¹ V/m² that passed our other checks, our DFT code's and VASP's sizes differed by over a quarter at 3 of 36 sites of Pd and 12 of 55 of Pt."], "caution": "Some of these results are doubtful; see the notes after them.", "values": {"sites": {"Ca": {"Vzz_1e21_V_per_m2": 4.7, "asymmetry": 0.0, "isotope": "43Ca", "quadrupole_coupling_size_MHz": 4.63, "highest_NQR_line_MHz": 0.993}, "Pd": {"Vzz_1e21_V_per_m2": 0.78, "asymmetry": 0.0, "isotope": "105Pd", "quadrupole_coupling_size_MHz": 12.4, "highest_NQR_line_MHz": 3.71}, "Zn": {"Vzz_1e21_V_per_m2": 7.03, "asymmetry": 0.48, "Vzz_axis": "at right angles to c", "isotope": "67Zn", "quadrupole_coupling_size_MHz": 20.7, "highest_NQR_line_MHz": 5.97}}}, "structure": {"cell": {"a": 5.334, "c": 4.207}, "sites": [["Ca", "1a", 0, 0, 0], ["Pd", "2c", "1/3", "2/3", 0], ["Zn", "3g", 0.5, 0, 0.5]], "relaxed_in": "r²SCAN", "starting_structure": "a calculated one from the Open Quantum Materials Database"}, "ground_state": {"method": "r²SCAN", "program": "our DFT code", "energy_above_hull_meV_per_atom": 0, "magnetic_order": "none"}, "notes_on_the_results": {"notes": ["At Ca and Pd, a coarser mesh of k-points may change the gradient by up to a quarter, or by 0.04 × 10²¹ V/m² where it is small."]}, "run_times": {"this_property": ["Our DFT code, r²SCAN single point with electric field gradients, 2 runs (6 atoms): 24 s (2,160 k-points) and 34 s (4,500 k-points) on 4 vCPUs (AMD EPYC)."]}}